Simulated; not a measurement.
{"material": "amorphous SiO₂/largely crystalline HfO₂ with an oxide layer of 75% Yb and 25% Ta", "family": "dipole layers between amorphous silica and largely crystalline hafnia", "design": {"dopant": "Yb", "codopant": "Ta", "share": 25}, "added_cations_1e14_per_cm2": {"Ta": 1.81, "Yb": 5.44}, "method": "Learned potentials made this structure. NEP89 quenched the two films, and PET-MAD relaxed them, and then, with every mass set to 25 u, melted the middle of the stack at 5000 K, held it at 3200 K for 4.5 ps, cooled it to 1400 K in 9 ps and then to 100 K, and relaxed it. r²SCAN in VASP at 420 eV (PAW, Γ point, dipole correction) then relaxed it for up to 12 steps, towards 0.12 eV/Å. Atoms tagged 0 stayed where the potentials put them, and those tagged 2 moved as one body. A threshold shift is the vacuum step of a blank, which is the same stack with a layer of HfO₂, less this stack's. The learned potential is poor for open 4f shells, so it melted Lu in place of Yb, and only the DFT relaxation tells the two apart. There Yb is trivalent, with its 4f electrons held in the core, so their levels are left out of the gap. Our DFT code has no PAW file of Eu, Gd or Yb with 4f in the core, so VASP calculated these cells. The undoped ones are our DFT code's.", "check_against_measurements": "This method missed its check: for six elements, differences between mean shifts were 0.32 V off, where 0.25 was allowed and predicting no change gives 0.44. That supports a large change's direction, and not its size. The other quantities are unchecked. No measured shift was compared for Yb.", "limits": "There is no silicon channel, gate metal or fixed charge, and the layer was put at the interface by hand. The potentials have no explicit long-range electrostatics. PET-MAD's energies favour large dipoles more than r²SCAN's do, so it probably exaggerates differences between layers. The slab's free faces can set its gap. The melt's height is fixed by an assumed volume for each oxide, which the added thickness mostly repeats.", "note": "This is one small glass. Its step scatters from glass to glass by 0.6 to 1.2 V, depending on the layer, so only the mean of many is a prediction. A state's shares are of its weight inside VASP's PAW spheres, and another division would give other shares.", "zero_of_the_shifts": "The blank only adds HfO₂ to HfO₂, which should shift nothing, yet its vacuum step lies 0.26 ± 0.05 V from that of the stack with no layer, for an unknown cause. So the zero of these shifts is unsure by about that much, and those from the blank were mostly more negative than the measured ones.", "threshold_shift_of_all_cells_V": {"mean": 0.003, "standard_error": 0.075, "cells": 128, "mean_from_the_stack_with_no_layer": 0.268}, "r2SCAN": {"vacuum_step_hafnia_less_silica_eV": -0.842, "slab_gap_eV": 3.809, "highest_filled_state_shares": {"O": 0.93, "Si": 0.0, "Hf": 0.04, "Yb": 0.03, "Ta": 0.0}, "lowest_empty_state_shares": {"O": 0.13, "Si": 0.0, "Hf": 0.86, "Yb": 0.0, "Ta": 0.0}, "threshold_shift_V": -0.747, "largest_force_left_eV_per_angstrom": 0.215, "dopants": {"Ta": {"effective_coordination_number": 4.3, "oxygen_bond_angstrom": 1.887, "share_of_its_oxygens_on_Si": 0.56, "share_of_its_oxygens_on_Hf": 0.11}, "Yb": {"effective_coordination_number": 4.65, "oxygen_bond_angstrom": 2.181, "share_of_its_oxygens_on_Si": 0.42, "share_of_its_oxygens_on_Hf": 0.5}}, "Si_O_Si_bridges": 40, "oxygens_on_one_Si": 16, "O_O_bonds": 0}, "structure_from_the_learned_potentials": {"cell_angstrom": [10.5, 10.5, 29.0], "elements": "O Si O O Si O O O O O O O Si Si O O Si Si O O Si O O O O O O Si Si O Si Si O Si Si Si O Si O O O Si Si O O O O O Si Si O O Si Si O O O O O O Si O O O O Si O O O O Si O O O O Hf O O Hf O O O O O O O Hf O O O O O O Hf O O O O Hf O O O Hf Hf O O Hf Hf O O O O O O O O Hf O Hf O Hf Hf O Hf O Hf O Hf O Hf Hf O Hf O O Hf O Hf Hf O O Hf O Hf O O O O Yb Yb O O Ta O O O O O O O Yb Yb Yb Ta Yb O", "tags": "1110101000100111000001001001111110110001010111110001001000010100101100101222221122111122212121221122121111222111111212221222212121112121222112111111111111111111111111", "positions_angstrom": [[2.055, 4.048, 9.964], [2.669, 10.407, 14.995], [0.197, 1.896, 10.091], [10.174, 3.996, 5.13], [5.24, 8.747, 14.618], [6.128, 1.006, 5.608], [5.819, 1.28, 10.247], [4.032, 7.667, 8.231], [0.287, 7.834, 7.446], [8.171, 8.088, 7.795], [8.884, 8.713, 15.643], [9.475, 1.37, 5.521], [5.433, 10.312, 6.502], [3.522, 4.438, 9.448], [9.809, 8.417, 9.762], [10.139, 8.185, 12.433], [9.619, 8.668, 8.195], [2.504, 10.096, 6.763], [2.319, 4.42, 5.508], [2.261, 8.677, 5.961], [0.765, 8.012, 5.901], [6.392, 7.171, 9.678], [1.303, 0.606, 6.391], [10.314, 9.224, 5.29], [9.527, 10.433, 11.288], [5.412, 8.695, 6.184], [7.575, 3.194, 5.432], [8.017, 1.616, 16.358], [4.399, 1.856, 10.796], [5.541, 8.427, 16.217], [4.717, 7.328, 9.681], [9.222, 1.338, 10.565], [10.091, 4.306, 9.815], [4.936, 7.294, 6.927], [9.314, 9.653, 16.803], [0.725, 3.372, 10.54], [6.409, 2.52, 7.734], [6.594, 1.3, 8.795], [6.242, 6.45, 7.374], [4.444, 3.26, 10.001], [8.523, 5.543, 8.354], [10.422, 9.064, 11.136], [10.264, 0.127, 6.175], [8.142, 1.258, 9.351], [1.06, 3.245, 12.156], [0.268, 9.177, 17.438], [1.51, 9.338, 10.81], [4.014, 8.606, 10.453], [9.132, 2.937, 5.838], [0.816, 5.0, 5.762], [6.099, 10.469, 7.985], [4.021, 2.284, 12.345], [6.217, 2.586, 6.109], [9.75, 4.507, 8.227], [2.386, 3.361, 15.264], [9.269, 3.171, 7.442], [0.504, 5.069, 7.36], [4.152, 6.164, 6.05], [0.719, 6.55, 5.198], [3.305, 0.718, 10.418], [3.755, 4.588, 6.281], [9.487, 4.537, 13.825], [2.544, 9.824, 8.356], [3.454, 4.271, 7.845], [2.066, 1.093, 14.034], [7.463, 6.754, 8.367], [8.027, 2.42, 14.937], [8.695, 2.341, 11.748], [3.888, 0.28, 6.361], [4.923, 3.544, 5.782], [2.852, 9.718, 9.968], [9.679, 10.195, 7.637], [6.705, 4.212, 12.907], [2.726, 2.468, 21.85], [0.001, 2.46, 22.045], [4.13, 7.709, 22.34], [2.759, 0.711, 23.801], [8.01, 0.712, 23.802], [5.35, 7.497, 18.065], [1.587, 5.906, 18.138], [10.494, 5.956, 22.049], [8.004, 4.211, 23.816], [7.628, 6.379, 14.556], [4.203, 5.763, 18.249], [4.831, 2.371, 17.694], [1.499, 0.256, 19.649], [9.377, 4.207, 22.341], [2.754, 4.208, 23.811], [0.32, 0.705, 23.86], [6.664, 7.645, 19.753], [2.718, 5.954, 21.853], [0.506, 6.801, 15.503], [7.968, 5.954, 21.855], [5.335, 2.624, 19.525], [7.977, 2.47, 21.855], [0.001, 9.455, 22.041], [8.504, 9.571, 18.234], [8.101, 2.541, 17.665], [1.468, 2.459, 23.433], [8.007, 7.707, 23.806], [3.311, 8.687, 17.707], [5.566, 7.714, 23.87], [3.169, 9.44, 19.612], [10.438, 9.341, 19.52], [5.133, 4.394, 15.614], [9.241, 4.276, 20.144], [4.13, 4.211, 22.34], [6.719, 2.462, 23.437], [5.247, 9.459, 22.049], [6.75, 1.145, 19.789], [9.308, 5.917, 18.096], [4.41, 7.488, 13.942], [1.434, 4.302, 20.176], [3.972, 4.041, 20.236], [5.374, 9.584, 18.827], [0.316, 7.708, 23.865], [2.84, 5.807, 19.762], [5.57, 0.711, 23.863], [9.382, 7.705, 22.337], [5.563, 4.211, 23.869], [7.256, 9.605, 19.829], [4.136, 0.712, 22.337], [2.755, 7.707, 23.808], [6.714, 5.96, 23.44], [5.252, 2.463, 22.048], [8.476, 2.395, 19.614], [5.244, 5.962, 22.054], [7.777, 5.886, 19.434], [2.725, 9.458, 21.852], [1.981, 2.318, 19.825], [1.675, 7.626, 17.006], [0.054, 2.378, 18.903], [1.467, 9.455, 23.433], [9.508, 0.756, 16.371], [7.977, 9.458, 21.853], [3.59, 4.444, 16.695], [0.313, 4.206, 23.867], [9.387, 0.707, 22.335], [6.717, 9.459, 23.435], [3.872, 1.005, 20.132], [9.233, 7.909, 20.247], [1.463, 5.955, 23.437], [3.965, 7.608, 20.208], [0.156, 4.478, 18.54], [4.065, 5.861, 10.047], [6.858, 0.548, 16.375], [9.208, 0.487, 20.256], [2.659, 0.598, 16.484], [1.038, 2.127, 16.531], [5.698, 5.646, 14.129], [6.836, 3.958, 19.63], [6.787, 6.199, 17.728], [8.248, 3.344, 13.308], [1.526, 8.108, 19.494], [2.316, 3.128, 17.981], [6.518, 9.026, 13.707], [3.07, 4.873, 13.259], [10.388, 3.933, 16.607], [2.987, 6.277, 15.963], [4.31, 10.149, 14.761], [2.272, 6.862, 14.102], [4.898, 0.27, 16.986], [8.382, 8.157, 13.756], [2.566, 3.076, 13.341], [9.268, 5.663, 15.847], [2.03, 8.903, 15.028]]}, "structure_after_r2SCAN": {"cell_angstrom": [10.5, 10.5, 29.0], "elements": "O Si O O Si O O O O O O O Si Si O O Si Si O O Si O O O O O O Si Si O Si Si O Si Si Si O Si O O O Si Si O O O O O Si Si O O Si Si O O O O O O Si O O O O Si O O O O Si O O O O Hf O O Hf O O O O O O O Hf O O O O O O Hf O O O O Hf O O O Hf Hf O O Hf Hf O O O O O O O O Hf O Hf O Hf Hf O Hf O Hf O Hf O Hf Hf O Hf O O Hf O Hf Hf O O Hf O Hf O O O O Yb Yb O O Ta O O O O O O O Yb Yb Yb Ta Yb O", "tags": "1110101000100111000001001001111110110001010111110001001000010100101100101222221122111122212121221122121111222111111212221222212121112121222112111111111111111111111111", "positions_angstrom": [[2.083, 4.0, 9.947], [2.549, 10.427, 14.592], [0.216, 1.856, 9.866], [10.174, 3.996, 5.13], [5.063, 8.747, 14.163], [6.128, 1.006, 5.608], [5.887, 1.309, 10.26], [4.032, 7.667, 8.231], [0.287, 7.834, 7.446], [8.171, 8.088, 7.795], [8.672, 8.833, 15.194], [9.475, 1.37, 5.521], [5.433, 10.312, 6.502], [3.54, 4.445, 9.443], [9.843, 8.414, 9.75], [10.282, 8.102, 12.334], [9.619, 8.668, 8.195], [2.504, 10.096, 6.763], [2.319, 4.42, 5.508], [2.261, 8.677, 5.961], [0.765, 8.012, 5.901], [6.402, 7.172, 9.679], [1.303, 0.606, 6.391], [10.314, 9.224, 5.29], [9.61, 10.431, 11.241], [5.412, 8.695, 6.184], [7.575, 3.194, 5.432], [7.913, 1.757, 15.87], [4.462, 1.887, 10.766], [5.376, 8.471, 15.761], [4.725, 7.344, 9.679], [9.269, 1.282, 10.409], [10.106, 4.303, 9.792], [4.936, 7.294, 6.927], [9.162, 9.752, 16.348], [0.724, 3.306, 10.431], [6.409, 2.52, 7.734], [6.594, 1.3, 8.795], [6.242, 6.45, 7.374], [4.502, 3.283, 9.956], [8.523, 5.543, 8.354], [10.514, 9.069, 11.089], [10.264, 0.127, 6.175], [8.16, 1.137, 9.238], [0.934, 3.136, 12.031], [0.108, 9.244, 16.982], [1.587, 9.356, 10.788], [4.078, 8.658, 10.425], [9.132, 2.937, 5.838], [0.816, 5.0, 5.762], [6.099, 10.469, 7.985], [4.109, 2.299, 12.299], [6.217, 2.586, 6.109], [9.75, 4.507, 8.227], [2.312, 3.332, 14.96], [9.269, 3.171, 7.442], [0.504, 5.069, 7.36], [4.152, 6.164, 6.05], [0.719, 6.55, 5.198], [3.363, 0.766, 10.343], [3.755, 4.588, 6.281], [9.41, 4.764, 13.259], [2.544, 9.824, 8.356], [3.454, 4.271, 7.845], [1.936, 1.072, 13.616], [7.463, 6.754, 8.367], [7.981, 2.69, 14.535], [8.691, 2.356, 11.479], [3.888, 0.28, 6.361], [4.923, 3.544, 5.782], [2.913, 9.759, 9.945], [9.679, 10.195, 7.637], [6.596, 4.347, 12.359], [2.584, 2.604, 21.34], [-0.142, 2.596, 21.534], [3.988, 7.845, 21.83], [2.616, 0.847, 23.29], [7.868, 0.848, 23.291], [5.154, 7.613, 17.623], [1.334, 6.121, 17.751], [10.352, 6.092, 21.539], [7.862, 4.346, 23.305], [7.428, 6.394, 14.134], [3.979, 5.88, 17.767], [4.706, 2.5, 17.219], [1.376, 0.413, 19.098], [9.235, 4.342, 21.83], [2.612, 4.344, 23.3], [0.177, 0.841, 23.349], [6.532, 7.771, 19.243], [2.576, 6.09, 21.342], [0.265, 6.898, 15.042], [7.825, 6.09, 21.344], [5.186, 2.728, 19.063], [7.835, 2.606, 21.344], [-0.141, 9.59, 21.531], [8.329, 9.733, 17.754], [7.978, 2.639, 17.204], [1.326, 2.595, 22.922], [7.865, 7.843, 23.295], [3.138, 8.667, 17.283], [5.424, 7.85, 23.36], [3.005, 9.559, 19.123], [10.316, 9.485, 19.071], [4.99, 4.445, 15.106], [9.086, 4.392, 19.663], [3.988, 4.346, 21.829], [6.577, 2.598, 22.927], [5.105, 9.595, 21.538], [6.614, 1.26, 19.299], [9.08, 5.96, 17.593], [4.176, 7.515, 13.511], [1.282, 4.436, 19.706], [3.828, 4.16, 19.746], [5.23, 9.712, 18.308], [0.174, 7.844, 23.354], [2.655, 5.957, 19.28], [5.428, 0.846, 23.352], [9.24, 7.841, 21.827], [5.421, 4.346, 23.358], [7.109, 9.715, 19.329], [3.994, 0.848, 21.826], [2.613, 7.843, 23.297], [6.572, 6.096, 22.93], [5.109, 2.599, 21.537], [8.333, 2.509, 19.139], [5.101, 6.098, 21.543], [7.575, 5.97, 18.939], [2.582, 9.594, 21.341], [1.848, 2.47, 19.366], [1.516, 7.691, 16.472], [-0.07, 2.516, 18.424], [1.325, 9.591, 22.922], [9.381, 0.855, 15.892], [7.834, 9.594, 21.342], [3.515, 4.504, 16.28], [0.171, 4.342, 23.356], [9.245, 0.843, 21.824], [6.575, 9.595, 22.924], [3.744, 1.132, 19.659], [9.086, 8.072, 19.752], [1.321, 6.09, 22.926], [3.849, 7.732, 19.714], [-0.0, 4.616, 18.084], [4.056, 5.882, 10.045], [6.729, 0.718, 15.795], [9.087, 0.631, 19.767], [2.564, 0.646, 16.069], [0.891, 2.174, 16.221], [5.499, 5.691, 13.614], [6.688, 4.039, 19.152], [6.528, 6.237, 17.303], [8.154, 3.535, 12.856], [1.382, 8.288, 19.192], [2.204, 3.264, 17.559], [6.342, 8.95, 13.216], [2.919, 4.9, 12.879], [10.313, 4.021, 16.155], [2.723, 6.249, 15.484], [4.182, 10.179, 14.306], [1.996, 6.886, 13.607], [4.818, 0.396, 16.494], [8.235, 8.142, 13.351], [2.524, 3.07, 13.103], [9.112, 5.667, 15.385], [1.918, 8.921, 14.647]]}, "run_times": ["melt and quench of 2 cells with the learned potential PET-MAD, 64 runs (166 atoms): 2,061 to 5,567 s each on 4 vCPUs (AMD EPYC, Intel Xeon).", "r²SCAN relaxation in VASP, 128 runs (166 atoms): 935 to 7,889 s each on 16 vCPUs (AMD EPYC, Intel Xeon).", "HSE06 single point in VASP, 4 runs (166 atoms): 1,552 to 1,945 s each on 16 vCPUs (AMD EPYC)."]}